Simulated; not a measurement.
{"formula": "MnAsO2", "space_group": "P-1", "property": "altermagnetism and spin splitting", "method": {"name": "r²SCAN+U (U = 1.7 eV on Mn)", "program": "dft", "known_error": "Its classing of a given order agreed with a second analysis for all 137 antiferromagnets in our tests, so it is as sure as the calculated order and structure."}, "notes": ["These values belong to the calculated collinear order, which may well not be the real one, and another order would have others.", "The remaining notes are on the crystal's structure and ground state.", "The crystal's structure is within 0.1 Å of space group C2/m.", "r²SCAN+U can choose the wrong magnetic order, or give one to a crystal that really has none.", "With a U, an order of the d orbitals can distort a crystal far more than it really does."], "caution": "The crystal's structure or ground state is in some doubt; see the notes after the results.", "values": {"is_altermagnet": false, "largest_spin_moment_within_a_sphere_μB": 3.46}, "structure": {"cell": {"a": 2.889, "b": 3.105, "c": 6.445, "alpha": 101.68, "beta": 90.22, "gamma": 117.28}, "sites": [["Mn", "1a", 0, 0, 0], ["As", "1f", 0.5, 0, 0.5], ["O", "2i", 0.4045, 0.8104, 0.1693]], "relaxed_in": "r²SCAN+U (U = 1.7 eV on Mn)", "starting_structure": "a calculated one from the Alexandria database"}, "ground_state": {"method": "r²SCAN+U", "program": "dft", "energy_above_hull_meV_per_atom": 245, "magnetic_order": "antiferromagnetic", "kind_of_order_is_decided_in_this_method": false}, "notes_on_the_results": {"notes": ["In the calculated order, spins are opposed in all of the Mn–Mn pairs at 2.89 Å and in all at 3.10 Å. The real crystal's pattern can be another.", "It isn't an altermagnet, since a translation takes one spin's atoms to the other's, which makes the two spins' bands the same at every k-point. None of the orders that were searched is one.", "The remaining notes are on the crystal's structure and ground state.", "The crystal's relaxation began in space group R-3m with 4 atoms in the primitive cell, and didn't keep that symmetry.", "The crystal comes out as a metal with its U, which suits insulators: a U favours moments, and an order of charges or orbitals that would open a gap can be missed."]}}